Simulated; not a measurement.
{"fragment": "Ru", "formula": "Ru", "covered_by": "C6H6*, 3 in the cell, or 1.9 a nm²", "abbreviations": {"C6H6": "benzene, C6H6"}, "face": "Ru(0001)", "about": "Part of a network of reactions for the thermal atomic layer deposition of Ru on itself. The slab was cut from the crystal at rev-vdW-DF2's lattice (a = 2.711, c = 4.276 Å), and is 6.4 Å thick, with its lowest 50% of atoms held. In rev-vdW-DF2's tests of this slab with Cl, CO and an adatom, a finer k-mesh than the energies' moved an energy of adsorption by up to 0.01 eV (0.5%), a wider cell (where the site was the same) by 0.01 eV (0.6%), and more held layers by 0.07 eV (3.3%), where the percentages are of those energies' mean size.", "method": "Plane-wave PAW DFT in our DFT code. rev-vdW-DF2 made the structures and vibrations, from starts that learned potentials proposed, and r²SCAN+rVV10, optB88-vdW and RPBE are single points on those structures. optB88-vdW is close kin to rev-vdW-DF2, so their agreement shows little. RPBE has no dispersion, so it binds large fragments too weakly, to the slab and to each other. A star marks what is adsorbed. Energies are electronic, with no zero-point energy unless they say so. PET-MAD ran with D3 dispersion. The slab is Ru100, with its lowest 50 atoms held, in a cell of 1.59 nm² by 22.5 Å, with a dipole correction. Its k-mesh is 2×2 shifted for structures and 3×3 shifted for energies, which are extrapolated from a Gaussian smearing of 0.2 eV. Each energy had a search for lower electronic states. rev-vdW-DF2's also tested for a magnet, and the other methods have spin only where it found one. In a bond or a structure the slab's atoms are marked (s) and the layer's (l), and z is from the slab's highest atom under the layer alone. Atoms count as bonded within 1.22 times the sum of their covalent radii plus 0.1 Å, and hollows of different stacking aren't told apart. Wavenumbers are with the slab held still, so by the reduced mass the stretch of a bond to one of its atoms is too low, by up to about half where that atom is much the lighter. The layer is held still too, so the stretch of a heavy atom's bond to one of its light atoms can be several times too low. The layer's copies are spectators, and whatever the equation names is added to them. Every structure has that same count, which stay whole on the slab but are arranged anew, and its energy is taken against the layer alone, as its own search arranged it, which needn't be the lowest way. What is added can squeeze the spectators into the rest of a small cell, which can cost more than on a wide face at this coverage. Only a metal atom that is added, bare or in a complex, may bond to spectators, and not if one of its ligands is their like. Any other bond to one counts as another species, and so as another step. Whether such a layer would form, or last at a process's temperature, isn't tested here.", "the_layer_alone_in_rev-vdW-DF2": {"copies_by_their_bonds": {"C to 1 Ru (×6)": 3}}, "known_errors": ["Against 9 binding energies of H, O and small molecules on Ru, Rh and Ir, derived from measurements, the mean absolute error was 0.33 eV (29% of the mean size) in rev-vdW-DF2, 0.49 (43%) in r²SCAN+rVV10, 0.33 (29%) in optB88-vdW and 0.29 (25%) in RPBE. In rev-vdW-DF2, all of them were too strong. RPBE's error is mostly that of NH₃ and two alkanes, which it binds too weakly or not at all. In rev-vdW-DF2, 7 differences between them of over 0.2 eV (0.61 on average) were 25% off, and 100% had the right sign. So rev-vdW-DF2 missed our pass mark (0.2 eV and 25%, with differences under 50% off and 85% right in sign). Trends between faces are barely tested. No measured case had a halogen, a precursor or a large ligand, or was on Mo or a compound.", "That check is of clean faces. Among spectators only two values were checked, water's binding among O on Ru and CO's barrier to burning among O on Rh (with 0.44 of a layer, against the measured 0.5), and the mean absolute error was 0.18 eV (20% of the mean size) in rev-vdW-DF2, 0.33 (37%) in r²SCAN+rVV10, 0.18 (21%) in optB88-vdW and 0.27 (30%) in RPBE. These are too few for a pass.", "A lower arrangement may exist. A fragment that is no step's reactant has seldom had such a start.", "Of 161 random states and tops on covered faces, a search twice as long from another seed found one lower by over 0.1 eV for 29 (18%), by 1.12 eV at most, and only a higher one for 25. It found one for 1 of the 2 that had none.", "In 14 random cases with no spin in the narrower cells, VASP's r²SCAN+rVV10 gave the saddles' heights over their two ends within 0.008 eV of this program's on average (1.0% of their mean size), and 0.04 eV at worst."], "search": "The learned potential PET-MAD relaxed 73 starts, and then 32 changes to the lowest. Some were set aside, as a spectator rose out of contact with the slab (9 starts). Another learned potential relaxed the lowest again. DFT relaxed 4 of the proposed structures.", "reaction": "Ru(solid) → Ru*", "its_energy_eV": {"covered": {"rev-vdW-DF2": 1.58, "r²SCAN+rVV10": 1.61, "optB88-vdW": 1.61, "RPBE": 1.81, "range": "0.23 eV, 14% of their mean size (0.03 eV without RPBE)", "signs": "agree"}, "clean": {"rev-vdW-DF2": 1.34, "r²SCAN+rVV10": 1.37, "optB88-vdW": 1.26, "RPBE": 1.24}}, "rise_from_the_clean_face_eV": {"rev-vdW-DF2": 0.24, "r²SCAN+rVV10": 0.24, "optB88-vdW": 0.35, "RPBE": 0.58, "range": "0.34 eV, 96% of their mean size (0.11 eV without RPBE)", "signs": "agree"}, "in_rev-vdW-DF2": {"bonded": "Ru to 3 Ru", "bonded_on_the_clean_face": "Ru to 3 Ru", "bonds_to_the_slab_Å": {"Ru1–Ru(s)": [2.38, 2.38, 2.38]}, "bader_charge_e": -0.18, "work_function_eV": {"the_layer_alone": 3.77, "with_it": 3.63}, "wavenumbers_cm-1": "117 117 213", "to_the_nearest_spectators_Å": ["Ru1–H(l) 3.61", "Ru1–H(l) 3.62", "Ru1–H(l) 3.69"], "structure_Å": "Ru1 0.00 0.00 1.63; Ru(s) -1.44 -0.85 -0.05; Ru(s) 1.47 -0.83 -0.05; Ru(s) -0.02 1.68 -0.05; H(l) 0.65 -3.49 2.32; H(l) 2.71 2.30 2.32; H(l) -3.39 -1.19 2.49"}, "notes": ["Some of the clean face's values are from a cell of another width."], "run_times": ["a search for a fragment's layers with the learned potential PET-MAD (160 atoms): 1,648 s on 16 vCPUs (AMD EPYC).", "anneals by molecular dynamics, and relaxations with a learned potential, and not DFT (136 atoms): 129 s on one shared H100.", "relaxations with a learned potential, and not DFT, 2 runs (136 to 137 atoms): 2 to 3 s each on one shared H100.", "rev-vdW-DF2 relaxation of a slab in our DFT code, 8 runs (136 to 137 atoms): 193 to 1,856 s each on 16 vCPUs (AMD EPYC, Intel Xeon).", "rev-vdW-DF2 single point on a slab in our DFT code, with a search for lower electronic states, 4 runs (136 to 137 atoms): 74 to 2,987 s each on 16 vCPUs (AMD EPYC, Intel Xeon).", "a search for a fragment's poses with the learned potential PET-MAD (101 atoms): 52 s on 16 vCPUs (AMD EPYC).", "a search for a fragment's poses among spectators with the learned potential PET-MAD (137 atoms): 667 s on 16 vCPUs (AMD EPYC).", "r²SCAN+rVV10 single point on a slab in our DFT code, with a search for lower electronic states, 2 runs (136 to 137 atoms): 314 to 358 s each on 16 vCPUs (AMD EPYC).", "optB88-vdW single point on a slab in our DFT code, with a search for lower electronic states, 2 runs (136 to 137 atoms): 224 to 254 s each on 16 vCPUs (Intel Xeon).", "RPBE single point on a slab in our DFT code, with a search for lower electronic states, 2 runs (136 to 137 atoms): 149 to 155 s each on 16 vCPUs (AMD EPYC, Intel Xeon).", "rev-vdW-DF2 force constants of an adsorbate by finite differences in our DFT code (137 atoms): 253 s on 16 vCPUs (AMD EPYC)."]}